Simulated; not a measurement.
{"material": "amorphous Si₆₈Zn₃₂ oxide", "family": "silicate glasses and oxynitrides", "design": {"base": "Si", "second": "Zn", "second_percent": 32, "third": null, "third_percent": 0, "fourth": null, "fourth_percent": 0, "nitrogen": 0}, "nominal_atomic_percent": {"O": 62.69, "Si": 25.37, "Zn": 11.94}, "method": "One cell of this glass, which learned potentials quenched from the melt and DFT then relaxed. One cell's values scatter about the glass's. Springs kept the hot anions from pairing. So fast a quench leaves more disorder than a real glass has, and the composition may really crystallise or unmix. VASP then calculated the cells in r²SCAN+rVV10 at one k-point, without spin. A learned potential proposes how the ions follow a strain or a field, and directions in which it slides are pinned. That can leave one cell's modulus a fifth too high. The moduli are Voigt's averages, an upper bound. Neighbours are counted within 1.32 times the cation's usual distance to its three nearest anions, and their means are over the cations. The mean bond length averages each kind of bond's median. The formation energy is from the elements' crystals and molecules, with no correction. The electrons' responses are plain r²SCAN's. The spectrum is of independent electrons on a finer mesh, with the empty bands raised by HSE06's shift. Tauc's line is fitted where α is 30,000 to 200,000 per cm, and no gap is given where it ends well below the cells' lowest transitions. The index is at 633 nm, from ε∞ in a finite field, with that spectrum's dispersion.", "check_against_measurements": {"summary": "Against measurements on dense films and bulk glasses of oxides and oxynitrides, this method's mean error, and its root-mean-square error in a change, were: density 1% low and 5% (45 cases); Young's modulus 18% low and 21% (29 cases); index 1% high and 3% (34 cases); dielectric constant κ 3% low and 37% (76 cases); Tauc gap 13% low and 23% (31 cases, and 1 with no value). Over amorphous materials of all sorts, they were 1% high and 2% for 50 bond lengths, and 1% high and 13% for 53 coordination numbers. No formation energy or thermal conductivity was compared.", "properties": {"density": {"bar": "met", "least_change_taken_as_resolved": "12%"}, "Young's modulus": {"bar": "missed, with an error in a change of 21% (23% among films), against a bar of 11% and 64% for predicting no change", "least_change_taken_as_resolved": "26%"}, "refractive index": {"bar": "missed, with an error in a change of 4.1% among films, against a bar of 3.5% and 19% for predicting no change", "least_change_taken_as_resolved": "7%"}, "dielectric constant κ": {"bar": "missed, with an error in a change of 37% (45% among films), against a bar of 15% and 90% for predicting no change", "least_change_taken_as_resolved": "57%"}, "Tauc gap": {"bar": "missed, with an error in a change of 23%, against a bar of 9% and 39% for predicting no change", "least_change_taken_as_resolved": "26%"}, "mean bond length": {"bar": "missed, with an error in a change of 2.7% among films, against a bar of 2% and 22% for predicting no change", "least_change_taken_as_resolved": "4%"}, "mean coordination number": {"bar": "missed, with an error in a change of 13% (15% among films), against a bar of 10% and 69% for predicting no change", "least_change_taken_as_resolved": "17%"}}}, "atoms_in_the_cell": {"O": 62, "Si": 25, "Zn": 12}, "density_g_per_cm3": 3.027, "youngs_modulus_gpa": 67.128, "mean_coordination": 3.946, "mean_bond_length_angstrom": 1.729, "formation_energy_ev_per_atom": -2.62, "bulk_modulus_gpa": 42.996, "shear_modulus_gpa": 27.072, "failures": [], "structure_from_the_learned_potential": {"cubic_cell_side_angstrom": 11.166, "positions_angstrom": {"O": [[8.774, 7.27, 6.389], [6.179, 2.927, 1.122], [6.236, 8.226, 6.581], [2.091, 2.574, 7.007], [0.946, 0.057, 10.56], [5.886, 7.96, 0.408], [5.983, 9.267, 9.421], [2.258, 6.336, 6.589], [6.24, 6.048, 2.195], [1.464, 5.854, 0.043], [4.856, 3.692, 9.432], [2.27, 4.527, 8.897], [9.229, 10.946, 4.773], [1.833, 0.061, 5.942], [5.022, 0.073, 7.574], [3.677, 2.78, 2.06], [1.802, 7.145, 9.076], [0.172, 6.182, 4.487], [11.0, 1.657, 5.741], [6.708, 3.589, 6.199], [8.636, 7.693, 9.068], [8.167, 9.285, 11.043], [2.295, 9.679, 3.68], [3.224, 9.728, 10.346], [2.928, 0.273, 1.192], [4.313, 4.339, 5.856], [5.699, 6.067, 8.345], [10.305, 5.014, 10.582], [3.879, 6.133, 10.272], [7.776, 8.719, 4.485], [9.608, 0.58, 9.53], [9.233, 4.266, 6.818], [2.592, 1.092, 3.708], [4.854, 9.492, 2.816], [10.782, 6.155, 1.851], [6.753, 6.227, 5.087], [0.611, 0.726, 8.087], [10.526, 7.629, 10.881], [0.113, 2.542, 9.984], [6.715, 10.977, 5.463], [5.293, 0.969, 2.747], [6.961, 1.06, 9.762], [10.308, 1.495, 3.188], [3.229, 8.646, 7.439], [8.699, 3.034, 9.918], [9.984, 3.025, 1.074], [5.751, 3.43, 3.714], [8.604, 2.331, 5.033], [1.196, 2.099, 1.663], [2.954, 7.896, 1.776], [0.159, 3.934, 3.165], [4.888, 1.736, 5.551], [6.316, 5.443, 10.774], [7.32, 10.6, 2.888], [3.612, 7.627, 4.348], [5.927, 10.561, 0.667], [4.175, 10.478, 5.197], [8.239, 6.809, 0.501], [3.307, 1.143, 9.886], [8.28, 1.895, 7.595], [9.098, 5.253, 3.771], [0.512, 8.276, 7.119]], "Si": [[7.77, 10.335, 4.417], [10.981, 2.628, 2.273], [7.403, 7.624, 5.597], [2.583, 0.016, 10.774], [5.819, 10.688, 2.284], [5.185, 5.252, 9.668], [1.931, 7.659, 7.543], [10.067, 3.419, 10.665], [2.311, 5.824, 9.835], [0.025, 0.95, 9.564], [6.662, 6.512, 0.772], [9.81, 1.3, 4.707], [2.683, 10.934, 4.621], [8.281, 3.05, 6.465], [5.276, 2.56, 2.343], [1.115, 1.321, 6.682], [5.268, 0.243, 6.049], [11.057, 6.176, 0.272], [5.361, 3.224, 5.311], [2.623, 1.548, 2.153], [3.457, 8.663, 3.055], [8.336, 1.587, 9.2], [8.931, 7.886, 10.667], [6.542, 9.386, 10.922], [10.622, 5.391, 3.251]], "Zn": [[1.915, 6.816, 4.727], [5.743, 5.504, 6.555], [3.004, 2.737, 9.012], [4.399, 8.494, 5.925], [3.775, 8.112, 0.129], [9.629, 5.669, 5.676], [10.007, 7.916, 7.749], [5.9, 2.384, 10.514], [7.212, 5.179, 3.472], [4.221, 10.006, 8.686], [6.738, 7.791, 8.435], [2.53, 4.438, 6.828]]}}, "structure_relaxed_by_dft": {"cubic_cell_side_angstrom": 11.078, "positions_angstrom": {"O": [[8.725, 7.217, 6.357], [5.994, 2.833, 0.964], [6.192, 8.167, 6.534], [2.18, 2.512, 6.896], [1.052, 0.159, 10.465], [5.855, 7.93, 0.315], [5.98, 9.256, 9.275], [2.24, 6.313, 6.538], [6.098, 6.017, 2.14], [1.435, 5.711, 0.038], [4.894, 3.595, 9.234], [2.269, 4.439, 8.787], [9.174, 10.85, 4.805], [1.771, 11.05, 5.925], [4.861, 0.252, 7.533], [3.589, 2.815, 2.141], [1.913, 7.08, 9.058], [0.16, 6.123, 4.493], [10.946, 1.693, 5.672], [6.632, 3.568, 6.163], [8.566, 7.603, 9.046], [8.137, 9.281, 10.957], [2.266, 9.55, 3.645], [3.263, 9.696, 10.254], [2.945, 0.273, 1.252], [4.256, 4.344, 5.721], [5.609, 6.031, 8.268], [10.127, 5.034, 10.485], [3.891, 5.949, 10.263], [7.721, 8.651, 4.434], [9.557, 0.572, 9.498], [9.15, 4.213, 6.838], [2.483, 1.075, 3.729], [4.834, 9.403, 2.803], [10.715, 6.11, 1.854], [6.697, 6.178, 5.029], [0.624, 0.788, 8.039], [10.488, 7.614, 10.823], [0.074, 2.594, 9.925], [6.653, 10.877, 5.488], [5.208, 0.981, 2.743], [6.901, 0.879, 9.72], [10.181, 1.453, 3.143], [3.248, 8.592, 7.367], [8.549, 2.987, 9.851], [9.842, 3.056, 1.084], [5.767, 3.437, 3.622], [8.522, 2.318, 5.011], [1.149, 2.068, 1.625], [2.924, 7.832, 1.69], [0.145, 3.879, 3.176], [4.838, 1.746, 5.408], [6.376, 5.408, 10.631], [7.265, 10.578, 2.895], [3.608, 7.509, 4.267], [5.858, 10.513, 0.662], [4.133, 10.392, 5.167], [8.197, 6.826, 0.6], [3.499, 1.255, 9.977], [8.162, 1.827, 7.558], [8.997, 5.206, 3.749], [0.523, 8.25, 7.162]], "Si": [[7.712, 10.267, 4.418], [10.854, 2.605, 2.25], [7.359, 7.561, 5.552], [2.669, 0.065, 10.732], [5.766, 10.627, 2.278], [5.203, 5.133, 9.581], [1.948, 7.616, 7.525], [9.905, 3.435, 10.581], [2.331, 5.697, 9.776], [0.044, 1.006, 9.516], [6.611, 6.484, 0.74], [9.732, 1.296, 4.68], [2.627, 10.804, 4.596], [8.188, 3.01, 6.458], [5.203, 2.56, 2.284], [1.129, 1.3, 6.61], [5.197, 0.289, 6.004], [10.967, 6.13, 0.272], [5.324, 3.233, 5.209], [2.566, 1.555, 2.183], [3.437, 8.562, 2.988], [8.231, 1.518, 9.169], [8.886, 7.862, 10.634], [6.517, 9.395, 10.784], [10.526, 5.342, 3.245]], "Zn": [[1.904, 6.751, 4.672], [5.662, 5.486, 6.49], [3.121, 2.642, 8.746], [4.387, 8.397, 5.826], [3.781, 8.014, 0.055], [9.562, 5.591, 5.672], [9.922, 7.872, 7.738], [5.54, 2.013, 10.369], [7.125, 5.152, 3.392], [4.224, 9.917, 8.559], [6.692, 7.699, 8.388], [2.523, 4.421, 6.758]]}}, "run_times": ["melt and quench on the learned potential PET-MAD-S 1.6, 6 runs (99 to 102 atoms): 4,027 to 5,219 s each on 4 vCPUs (Intel Xeon).", "r²SCAN+rVV10 relaxation in VASP, 6 runs (99 to 102 atoms): 833 to 2,938 s each on 16 vCPUs (AMD EPYC).", "r²SCAN response to a field in VASP, 4 runs (99 to 102 atoms): 897 to 1,929 s each on 16 vCPUs (AMD EPYC, Intel Xeon).", "r²SCAN response to a field in VASP (again, by damped steps, as the Born charges had missed their sum rule) (99 atoms): 2,014 s on 16 vCPUs (AMD EPYC).", "r²SCAN+rVV10 force constants in VASP, 4 runs (99 to 102 atoms): 968 to 1,278 s each on 16 vCPUs (AMD EPYC).", "r²SCAN+rVV10 elastic constants in VASP, 6 runs (99 to 102 atoms): 1,545 to 2,628 s each on 16 vCPUs (AMD EPYC, Intel Xeon).", "HSE06 levels in VASP, 4 runs (99 to 102 atoms): 170 to 263 s each on 16 vCPUs (AMD EPYC, Intel Xeon).", "r²SCAN optical spectrum in VASP, 4 runs (99 to 102 atoms): 448 to 886 s each on 16 vCPUs (AMD EPYC, Intel Xeon)."]}